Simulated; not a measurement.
{"material": "CuPd(110) on TaN-ended TaN(11−21) (ε-TaN structure)", "family": "metal films on conducting carbides and nitrides", "design": {"metal": "CuPd(110)", "substrate": "epsilon-TaN(11-21):TaN"}, "interface": "CuPd(110) on TaN-ended TaN(11−21) (ε-TaN structure)", "metal_structure": "caesium chloride", "model": "A clean film on a clean face, at 0 K. It is strained to a common cell with at least six of its atoms to a layer, and never to a smaller one or a multiple of that, even where the two lattices match, so it usually meets the face at many different sites. The work of adhesion is the work to part them, or twice the metal's surface energy if that is less. The contact angle follows from it by the Young–Dupré equation.", "method": "r²SCAN+rVV10 with PAW at 450 eV, in the DFT code. The learned potential PET-MAD searched for the face's reconstruction and the film's placing, and DFT relaxed the lowest that it found, with the ceramic's lower half held and the film's outer layers rigid. There is no dipole correction. Each material's crystal and surface energy, and an insulator's band edges, were calculated once beforehand, and aren't among this design's timed runs.", "check_against_measurements": {"summary": "The work of adhesion was compared with published wetting, mostly read at second hand (Samsonov 1980, Xiao 1996, Nicholas 1998, Frage 2002, and others). Nearly all is of liquid drops, whose works were divided by 0.78, the median ratio of the liquids' measured tensions to the calculated surface energies. Only six pairs on these crystals were scored, too few for a verdict. Changes between Ag, Cu, Co and Ni on TiN were 0.89 J/m² off, against 1.68 for predicting none. The one change of substrate was 2.7 J/m² off, against a single doubtful angle for Co on ZrN, so the least change is supported only for a change of metal. On TiN and TiC, Ag, Cu, Co and Sn came out 0.5 to 1.2 J/m² too high. Pairs that reacted in the laboratory or were disputed were left out, though some are allowed here, such as Co on TiC. The angle was not scored, and the height is unchecked. Those six are all on the rock salt structure. Two that were found later, Cu on Mo₂C and Ag on Ti₂SnC, were missed by 0.1 and 0.2 J/m². The second was calculated to wet fully, so its value is just twice silver's surface energy. The other structures are unchecked, as are films of Sb, Bi and compounds.", "properties": {"work of adhesion": {"bar": "missed, with an error in a change of 1.30 J/m² where at most 0.45 was allowed, on 4 independent changes where 8 were needed", "least_change_taken_as_resolved": "1.5 J/m²"}}}, "known_limit": "The work to part is the strained film's, while the metal's surface energy is the unstrained one. The contact angle, the cap on the work of adhesion and any interface energy therefore mix the two, and may be biased where the strain changes the film's area by over 5%, as it does in this cell. The size of that bias wasn't calculated.", "warnings": ["This face's ending names its highest atoms, or an ionic crystal's highest cation, which needn't make up its whole outer plane.", "The film is perfectly ordered, and none of its elements is let gather at a face. Its contact angle is only formal."], "work_of_adhesion_J_per_m2": 3.08, "work_to_part_J_per_m2": 3.08, "work_to_part_before_sides_relax_J_per_m2": 3.48, "work_to_part_by_PET_MAD_J_per_m2": 2.52, "given_back_as_sides_relax_J_per_m2": {"film": 0.14, "ceramic": 0.26}, "contact_angle_degrees": 55, "metal_surface_energy_J_per_m2": 1.95, "ceramic_surface_energy_mean_of_both_faces_J_per_m2": 3.29, "first_layer_above_highest_ceramic_atom_angstrom": 2.03, "first_layer_to_nearest_ceramic_atom": {"Cu–Ta": {"least_angstrom": 2.47, "mean_angstrom": 2.71, "film_atoms": 8, "film_atoms_near_the_least": 7, "near_means_within_angstrom": 0.35}, "Cu–N": {"least_angstrom": 2.16, "mean_angstrom": 2.78, "film_atoms": 8, "film_atoms_near_the_least": 1, "near_means_within_angstrom": 0.35}, "Pd–Ta": {"least_angstrom": 2.5, "mean_angstrom": 2.66, "film_atoms": 8, "film_atoms_near_the_least": 7, "near_means_within_angstrom": 0.35}, "Pd–N": {"least_angstrom": 2.25, "mean_angstrom": 2.72, "film_atoms": 8, "film_atoms_near_the_least": 4, "near_means_within_angstrom": 0.35}}, "in_the_top_angstrom_of_a_cell_of_the_bare_face": "3 N and 3 Ta", "area_angstrom2": 105.0, "film_principal_strains": [0.0557, -0.0006], "angle_as_laid_between_film_shortest_in_plane_bond_and_face_shortest_repeat_degrees": 24.8, "k_mesh": [4, 2, 1], "crystals": ["TaN is indexed in P-62m, with a = 5.189 Å, c = 2.904 Å, as DFT relaxed it. It started from the Crystallography Open Database's entry 2106407, which PET-MAD relaxed first.", "CuPd is indexed in Pm-3m, with a = 2.966 Å, as DFT relaxed it. It started from the Crystallography Open Database's entry 9008813, which PET-MAD relaxed first."], "structure_relaxed_by_PET_MAD": {"cell_angstrom": [[5.946, 0.0, 0.0], [-2.537, 17.658, 0.0], [0.0, 0.0, 28.396]], "elements": ["Ta", "Ta", "Ta", "N", "N", "N", "N", "N", "N", "N", "N", "N", "Ta", "Ta", "Ta", "Ta", "Ta", "Ta", "Ta", "Ta", "Ta", "N", "N", "N", "N", "N", "N", "N", "N", "N", "Ta", "Ta", "Ta", "Ta", "Ta", "Ta", "Ta", "Ta", "Ta", "N", "N", "N", "N", "N", "N", "N", "N", "N", "Ta", "Ta", "Ta", "Ta", "Ta", "Ta", "Ta", "Ta", "Ta", "N", "N", "N", "N", "N", "N", "N", "N", "N", "Ta", "Ta", "Ta", "Ta", "Ta", "Ta", "Ta", "Ta", "Ta", "N", "N", "N", "N", "N", "N", "N", "N", "N", "Ta", "Ta", "Ta", "Ta", "Ta", "Ta", "Pd", "Pd", "Pd", "Pd", "Pd", "Pd", "Pd", "Pd", "Cu", "Cu", "Cu", "Cu", "Cu", "Cu", "Cu", "Cu", "Pd", "Pd", "Pd", "Pd", "Pd", "Pd", "Pd", "Pd", "Cu", "Cu", "Cu", "Cu", "Cu", "Cu", "Cu", "Cu", "Pd", "Pd", "Pd", "Pd", "Pd", "Pd", "Pd", "Pd", "Cu", "Cu", "Cu", "Cu", "Cu", "Cu", "Cu", "Cu", "Pd", "Pd", "Pd", "Pd", "Pd", "Pd", "Pd", "Pd", "Cu", "Cu", "Cu", "Cu", "Cu", "Cu", "Cu", "Cu"], "positions_angstrom": [[4.178, 4.462, 6.257], [3.333, 10.348, 6.257], [2.487, 16.235, 6.257], [1.261, 1.68, 6.33], [0.416, 7.566, 6.33], [-0.43, 13.452, 6.33], [4.218, 2.735, 5.5], [3.372, 8.621, 5.5], [2.526, 14.507, 5.5], [3.668, 0.062, 6.574], [2.823, 5.948, 6.574], [1.977, 11.834, 6.574], [5.208, 1.657, 6.729], [4.363, 7.543, 6.729], [3.517, 13.429, 6.729], [0.792, 5.702, 6.825], [-0.053, 11.588, 6.825], [-0.899, 17.474, 6.825], [2.24, 2.652, 7.735], [1.394, 8.538, 7.735], [0.549, 14.424, 7.735], [5.058, 5.81, 8.11], [4.213, 11.696, 8.11], [3.367, 17.582, 8.11], [4.017, 1.968, 8.535], [3.172, 7.854, 8.535], [2.326, 13.741, 8.535], [1.384, 4.321, 8.486], [0.539, 10.207, 8.486], [-0.307, 16.093, 8.486], [5.268, 3.783, 8.735], [4.422, 9.669, 8.735], [3.577, 15.555, 8.735], [3.004, 5.746, 8.731], [2.158, 11.632, 8.731], [1.313, 17.519, 8.731], [0.846, 0.976, 9.685], [0.0, 6.862, 9.685], [-0.846, 12.748, 9.685], [3.666, 4.24, 10.144], [2.819, 10.123, 10.166], [1.976, 16.006, 10.163], [2.605, 0.35, 10.431], [1.765, 6.25, 10.446], [0.916, 12.131, 10.458], [-0.016, 2.62, 10.436], [-0.851, 8.505, 10.457], [-1.701, 14.384, 10.467], [1.581, 4.084, 10.65], [0.734, 9.973, 10.68], [-0.112, 15.847, 10.669], [3.812, 2.142, 10.652], [2.976, 8.029, 10.681], [2.131, 13.908, 10.69], [4.537, 5.23, 11.682], [3.69, 11.12, 11.696], [2.843, 17.011, 11.695], [2.257, 2.617, 12.096], [1.436, 8.508, 12.168], [0.579, 14.39, 12.166], [0.389, 4.546, 12.344], [-0.474, 10.432, 12.397], [-1.312, 16.314, 12.368], [4.428, 1.028, 12.344], [3.613, 6.901, 12.392], [2.762, 12.787, 12.41], [0.146, 2.412, 12.564], [-0.677, 8.283, 12.592], [-1.542, 14.19, 12.631], [2.349, 0.506, 12.565], [1.537, 6.371, 12.595], [0.673, 12.26, 12.62], [3.168, 3.633, 13.631], [2.31, 9.492, 13.763], [1.47, 15.438, 13.698], [0.686, 0.849, 13.887], [-0.104, 6.68, 13.928], [-0.97, 12.617, 13.975], [4.93, 2.929, 14.3], [4.158, 8.785, 14.326], [3.255, 14.728, 14.376], [2.234, 5.271, 14.297], [1.333, 11.162, 14.323], [0.492, 17.099, 14.248], [0.164, 4.671, 14.456], [-0.756, 10.593, 14.511], [-1.575, 16.526, 14.495], [4.608, 0.821, 14.462], [3.829, 6.659, 14.506], [2.934, 12.532, 14.534], [1.883, 8.297, 16.294], [1.922, 12.952, 16.81], [2.191, 17.188, 16.659], [2.097, 21.657, 16.528], [4.786, 8.568, 16.506], [5.048, 12.712, 16.467], [5.101, 17.307, 16.796], [5.131, 21.756, 16.543], [3.33, 6.198, 16.896], [3.301, 10.685, 16.6], [3.585, 14.925, 16.511], [3.685, 19.472, 16.574], [6.094, 6.301, 16.619], [6.631, 10.574, 16.643], [6.373, 15.021, 16.45], [0.622, 19.455, 16.601], [1.733, 6.502, 18.731], [1.954, 10.964, 18.78], [2.012, 15.224, 18.656], [2.145, 19.765, 18.677], [4.82, 6.605, 18.8], [4.903, 10.831, 18.653], [4.999, 15.323, 18.687], [5.123, 19.778, 18.698], [3.26, 8.704, 18.612], [3.592, 13.104, 18.685], [3.55, 17.552, 18.769], [3.638, 21.967, 18.661], [6.4, 8.734, 18.568], [6.298, 13.079, 18.744], [0.693, 17.545, 18.758], [0.718, 21.988, 18.716], [1.87, 8.787, 20.799], [1.979, 13.201, 20.799], [2.088, 17.616, 20.799], [2.197, 22.03, 20.799], [4.843, 8.787, 20.799], [4.952, 13.201, 20.799], [5.061, 17.616, 20.799], [5.17, 22.03, 20.799], [3.302, 6.579, 20.799], [3.411, 10.994, 20.799], [3.52, 15.408, 20.799], [3.629, 19.823, 20.799], [6.275, 6.579, 20.799], [6.384, 10.994, 20.799], [6.493, 15.408, 20.799], [0.656, 19.823, 20.799], [1.815, 6.579, 22.896], [1.924, 10.994, 22.896], [2.033, 15.408, 22.896], [2.142, 19.823, 22.896], [4.788, 6.579, 22.896], [4.897, 10.994, 22.896], [5.006, 15.408, 22.896], [5.116, 19.823, 22.896], [3.356, 8.787, 22.896], [3.465, 13.201, 22.896], [3.574, 17.616, 22.896], [3.683, 22.03, 22.896], [6.329, 8.787, 22.896], [6.438, 13.201, 22.896], [0.601, 17.616, 22.896], [0.71, 22.03, 22.896]]}, "structure_relaxed_by_DFT": {"cell_angstrom": [[5.946, 0.0, 0.0], [-2.537, 17.658, 0.0], [0.0, 0.0, 28.396]], "elements": ["Ta", "Ta", "Ta", "N", "N", "N", "N", "N", "N", "N", "N", "N", "Ta", "Ta", "Ta", "Ta", "Ta", "Ta", "Ta", "Ta", "Ta", "N", "N", "N", "N", "N", "N", "N", "N", "N", "Ta", "Ta", "Ta", "Ta", "Ta", "Ta", "Ta", "Ta", "Ta", "N", "N", "N", "N", "N", "N", "N", "N", "N", "Ta", "Ta", "Ta", "Ta", "Ta", "Ta", "Ta", "Ta", "Ta", "N", "N", "N", "N", "N", "N", "N", "N", "N", "Ta", "Ta", "Ta", "Ta", "Ta", "Ta", "Ta", "Ta", "Ta", "N", "N", "N", "N", "N", "N", "N", "N", "N", "Ta", "Ta", "Ta", "Ta", "Ta", "Ta", "Pd", "Pd", "Pd", "Pd", "Pd", "Pd", "Pd", "Pd", "Cu", "Cu", "Cu", "Cu", "Cu", "Cu", "Cu", "Cu", "Pd", "Pd", "Pd", "Pd", "Pd", "Pd", "Pd", "Pd", "Cu", "Cu", "Cu", "Cu", "Cu", "Cu", "Cu", "Cu", "Pd", "Pd", "Pd", "Pd", "Pd", "Pd", "Pd", "Pd", "Cu", "Cu", "Cu", "Cu", "Cu", "Cu", "Cu", "Cu", "Pd", "Pd", "Pd", "Pd", "Pd", "Pd", "Pd", "Pd", "Cu", "Cu", "Cu", "Cu", "Cu", "Cu", "Cu", "Cu"], "positions_angstrom": [[4.178, 4.462, 6.257], [3.333, 10.348, 6.257], [2.487, 16.235, 6.257], [1.261, 1.68, 6.33], [0.416, 7.566, 6.33], [-0.43, 13.452, 6.33], [4.218, 2.735, 5.5], [3.372, 8.621, 5.5], [2.526, 14.507, 5.5], [3.668, 0.062, 6.574], [2.823, 5.948, 6.574], [1.977, 11.834, 6.574], [5.208, 1.657, 6.729], [4.363, 7.543, 6.729], [3.517, 13.429, 6.729], [0.792, 5.702, 6.825], [-0.053, 11.588, 6.825], [-0.899, 17.474, 6.825], [2.24, 2.652, 7.735], [1.394, 8.538, 7.735], [0.549, 14.424, 7.735], [5.058, 5.81, 8.11], [4.213, 11.696, 8.11], [3.367, 17.582, 8.11], [4.017, 1.968, 8.535], [3.172, 7.854, 8.535], [2.326, 13.741, 8.535], [1.384, 4.321, 8.486], [0.539, 10.207, 8.486], [-0.307, 16.093, 8.486], [5.268, 3.783, 8.735], [4.422, 9.669, 8.735], [3.577, 15.555, 8.735], [3.004, 5.746, 8.731], [2.158, 11.632, 8.731], [1.313, 17.519, 8.731], [0.846, 0.976, 9.685], [0.0, 6.862, 9.685], [-0.846, 12.748, 9.685], [3.653, 4.222, 10.111], [2.808, 10.106, 10.128], [1.957, 15.985, 10.116], [2.613, 0.345, 10.438], [1.771, 6.238, 10.453], [0.924, 12.121, 10.454], [-0.018, 2.625, 10.447], [-0.859, 8.508, 10.469], [-1.71, 14.39, 10.475], [1.579, 4.08, 10.651], [0.731, 9.967, 10.67], [-0.12, 15.845, 10.662], [3.81, 2.133, 10.652], [2.972, 8.017, 10.674], [2.124, 13.899, 10.678], [4.546, 5.226, 11.645], [3.692, 11.12, 11.66], [2.842, 17.0, 11.639], [2.253, 2.596, 12.094], [1.423, 8.481, 12.143], [0.563, 14.368, 12.134], [0.393, 4.558, 12.34], [-0.473, 10.447, 12.374], [-1.316, 16.338, 12.352], [4.459, 1.022, 12.328], [3.636, 6.898, 12.362], [2.778, 12.794, 12.384], [0.144, 2.412, 12.562], [-0.68, 8.291, 12.595], [-1.549, 14.204, 12.627], [2.366, 0.492, 12.569], [1.553, 6.358, 12.604], [0.681, 12.249, 12.605], [3.188, 3.622, 13.628], [2.328, 9.507, 13.701], [1.472, 15.43, 13.648], [0.728, 0.88, 13.889], [-0.075, 6.715, 13.908], [-0.942, 12.656, 13.978], [4.99, 2.949, 14.268], [4.165, 8.81, 14.301], [3.274, 14.758, 14.337], [2.27, 5.29, 14.264], [1.352, 11.182, 14.266], [0.53, 17.115, 14.216], [0.175, 4.697, 14.458], [-0.741, 10.623, 14.498], [-1.534, 16.546, 14.492], [4.637, 0.848, 14.456], [3.856, 6.686, 14.503], [2.941, 12.558, 14.521], [1.896, 8.356, 16.291], [1.889, 13.006, 16.75], [2.183, 17.249, 16.63], [2.106, 21.772, 16.532], [4.777, 8.63, 16.457], [5.056, 12.741, 16.393], [5.061, 17.404, 16.746], [5.16, 21.806, 16.466], [3.297, 6.254, 16.87], [3.286, 10.757, 16.551], [3.555, 14.967, 16.464], [3.657, 19.588, 16.531], [6.114, 6.37, 16.567], [6.626, 10.592, 16.63], [6.344, 15.101, 16.446], [0.611, 19.545, 16.511], [1.714, 6.541, 18.674], [1.942, 10.998, 18.722], [2.0, 15.251, 18.596], [2.12, 19.792, 18.602], [4.817, 6.61, 18.726], [4.884, 10.86, 18.586], [4.975, 15.368, 18.624], [5.121, 19.794, 18.618], [3.264, 8.728, 18.566], [3.585, 13.13, 18.591], [3.532, 17.589, 18.718], [3.662, 21.986, 18.596], [6.372, 8.762, 18.525], [6.276, 13.118, 18.672], [0.672, 17.55, 18.687], [0.683, 22.02, 18.666], [1.853, 8.791, 20.713], [1.962, 13.205, 20.713], [2.071, 17.62, 20.713], [2.18, 22.034, 20.713], [4.826, 8.791, 20.713], [4.935, 13.205, 20.713], [5.044, 17.62, 20.713], [5.153, 22.034, 20.713], [3.285, 6.584, 20.713], [3.394, 10.998, 20.713], [3.503, 15.413, 20.713], [3.612, 19.827, 20.713], [6.258, 6.584, 20.713], [6.367, 10.998, 20.713], [6.476, 15.413, 20.713], [0.639, 19.827, 20.713], [1.798, 6.584, 22.81], [1.907, 10.998, 22.81], [2.016, 15.413, 22.81], [2.125, 19.827, 22.81], [4.771, 6.584, 22.81], [4.88, 10.998, 22.81], [4.99, 15.413, 22.81], [5.099, 19.827, 22.81], [3.339, 8.791, 22.81], [3.448, 13.205, 22.81], [3.557, 17.62, 22.81], [3.666, 22.034, 22.81], [6.312, 8.791, 22.81], [6.422, 13.205, 22.81], [0.584, 17.62, 22.81], [0.693, 22.034, 22.81]]}, "run_times": ["search of a film's placings with PET-MAD (154 atoms): 87 s on 16 vCPUs (AMD EPYC).", "r²SCAN+rVV10 relaxation of a slab, 5 runs (64 to 154 atoms): 124 to 1,071 s each on 16 vCPUs (AMD EPYC, Intel Xeon)."]}